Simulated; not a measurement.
{"reaction": "[Co(C₂H₃N₃)(H₂O)₅]³⁺ + C₂H₃N₃ ⇌ [Co(C₂H₃N₃)₂(H₂O)₄]³⁺ + H₂O", "what": "Binding of C₂H₃N₃, to give Co(III) with 2 × 1,2,4-triazole, at a net charge of +3", "ligand": {"name": "1,2,4-triazole", "as_a_neutral_molecule": "C₂H₃N₃", "SMILES_without_its_movable_protons,_and_with_its_donors_numbered": "c1[n:3]c[n-:1][n:2]1"}, "about": "An equilibrium in water at 25 °C and infinite dilution, of the sort that decides what wet etches, cleans and polishes dissolve and keep in solution. A complex here has one central atom, and is given in its lowest form found, with whatever number of bound waters that has. Ions and ligands are crossed to fill series, so many of these species would really precipitate, polymerise or react further, or form too slowly to be seen, and none of that is considered.", "series": ["Binding of C₂H₃N₃, to give M(III) with 2 × 1,2,4-triazole, at a net charge of +3", "Binding of L, with a charge of 0, to give Co(III) with 2 × L, at a net charge of +3", "Binding of C₂H₃N₃, to give Co(III) with n × 1,2,4-triazole, at a net charge of +3"], "method": {"solvent": "There are two models of the water, both inside a continuum. The fuller one gives each solute 12 explicit outer waters, beyond any that are bound to its centre. The other has no outer waters. The continuum has no hydrogen bonds, and hydrates small or highly charged ions too weakly, so without outer waters a reaction that neutralises charge is often too favourable by many powers of ten.", "structures": "The learned potential OrbMol-v2, with a cheap continuum and corrections from DFT, searched the number of bound waters, the donors, the protons' places, the shape and the conformation. The lowest forms were then relaxed in B3LYP-D4 by PySCF, in C-PCM water with SMD's radii, with def2-SVP on H to F, def2-TZVP on heavier atoms (less the main groups' f functions), and diffuse functions on N, chalcogens and halogens. They were ranked by their free energy in ωB97M-V, the main method, less 8 kJ/mol for each bound water, which is our estimate of its gain from outer waters. The lowest was given outer waters, as were any close second and any likely form with one or two more bound waters, which may last only among outer ones. The lowest of those was then taken, by that method and the potential's vibrations, or by DFT's own where those were in doubt. It's used in every method. The model with no outer waters uses the form from which that cluster was begun, which needn't be its own lowest. Except under its clusters, a species is described below as it is with no outer waters.", "outer_waters": "The learned potential searched about 250 arrangements of the outer waters on that form, and B3LYP-D4 relaxed the whole of the likeliest cluster in which the solute keeps its protons and ligands. Its vibrations are from one-sided differences of DFT's forces, less the potential's estimate of their anharmonic error. A solute X has the chemical potential of X(H₂O)₁₂, less that of (H₂O)₁₂ at a twelfth of the liquid's concentration. One minimum so stands for the liquid's many arrangements. Bound waters may come off as it relaxes, which leaves more than 12 outer ones, and those further ones are subtracted at water's own chemical potential. The solute's conformation isn't searched again among the waters, so it may keep an inner hydrogen bond that they would really open. A free ligand, or an ion with only water's ligands, usually has the mean of two or three independent searches. Any CCSD(T) value with outer waters is ωB97M-V's, plus what CCSD(T) changes in the reaction without them, in which each proton is for this counted as H₃O⁺ less H₂O. There is none if a species has another form among the waters.", "free_energies": "All methods share the terms for nuclear motion: a rigid rotor with B3LYP-D4's unscaled harmonic vibrations, from differences of its forces, with Grimme's free-rotor entropy for modes under about 100 cm⁻¹. Small imaginary wavenumbers, which waters' nearly free turns often give, count as real. The terms include the spin's multiplicity and the symmetry number, which for a complex and its clusters is that of its donors on the nearest ideal polyhedron, halved if it's chiral and its ligand isn't. A linear complex has the whole molecule's, if that is larger. Other forms, conformers and orbital degeneracy aren't counted. Solutes are at 1 mol/L, and water is the pure liquid.", "stand_ins": "So it searched again, with a closed-shell element standing in for the centre, for the forms of [Co(C₂H₃N₃)(H₂O)₅]³⁺, and for the forms of [Co(C₂H₃N₃)₂(H₂O)₄]³⁺. DFT relaxed both results with the real element, and the second was taken if it was clearly lower or a new form.", "energies": "Final energies are single points by PySCF, in the def2-TZVPD basis with density fitting, in SMD's continuum of water at 25 °C, with SMD18's radii for Br and I and at least 2 Å for each metal. Elements past Kr have def2's scalar-relativistic core potentials, and there is no other relativity, no spin–orbit coupling and no counterpoise correction. The second continuum is C-PCM, with 1.2 times the van der Waals radii (1.32 Å for H, and at least 2.4 Å for metals) and no surface tensions. The values in a vacuum are on the same structures. There most ions with two or more negative charges don't bind their last electrons, which only the basis holds in.", "water": "With outer waters, a water molecule's chemical potential is the step from (H₂O)₁₂ to (H₂O)₁₃, by the means of about 16 searches of each. Without them, it's that of one molecule in the continuum, at 55.34 mol/L.", "properties": "Charges, spins and Wiberg's bond orders are of ωB97M-V's orbitals in SMD, in intrinsic atomic orbitals that are built on the free atoms' Hartree–Fock orbitals. The frontier levels are that calculation's too, where the lowest empty one is often a diffuse state, and the dipole is about the centre of mass.", "tests": "Of 464 species that were searched again with twice the starts, 13 came out over 14 kJ/mol lower with outer waters, which is 2.5 powers of ten in a constant, and 13 as much higher. The largest fall was 25 kJ/mol. Of 925 searches of outer waters on ions that had several, 1 ended over 25 kJ/mol above their middle one, or the lower of two. Such a stray is left out, but wouldn't be noticed in a complex with a ligand, which nearly always has only one. In 189 reactions with no outer waters, ωB97M-V/def2-QZVPPD was 2.9 kJ/mol from the main method on average (4.2% of their free energies' mean size). In 189 reactions with no outer waters, ωB97M-V by Psi4 was 0.9 kJ/mol from the main method on average (1.3% of their free energies' mean size).", "runs": "The runs below include those on rival forms, whose warnings needn't apply to the forms that are used."}, "results": [{"model": "with 12 outer waters", "equation": "[Co(C₂H₃N₃)(H₂O)₅]³⁺ + C₂H₃N₃ ⇌ [Co(C₂H₃N₃)₂(H₂O)₄]³⁺ + H₂O", "known_error": "Against 553 binding constants that were measured, or follow from measured constants, ωB97M-V's values with 12 outer waters were 2.5 powers of ten off on average (50% of their mean size), with a mean error of +1.8. The other methods' average misses were: PBE0-D3(BJ) 3.3, r²SCAN-D4 2.9, CCSD(T) 2.5 (on 131). Between like-charged cases that differ only in the ion or the ligand, the 2741 changes were off by 67% of their measured mean size, and 92% of the 1754 of a power of ten or more had the right sign. Within one oxidation state, the 2708 changes were off by 67% of their measured mean size, and 92% of the 1736 of a power of ten or more had the right sign. The check of ωB97M-V, whose marks were 2 powers of ten, 50% and 85%, was missed. For the 270 with a ligand that we class, like this one, as binding by one donor, the mean error was +0.3, with a standard deviation of 1.9. For the 2 with this ion, the mean error was +4.0. Too few have this case's charges or this ligand to give an error for those.", "scatter": "Independent searches of one solute's outer waters scatter by about 6 kJ/mol, which here is a standard deviation of about 1.5 in the value.", "log₁₀ K of binding": {"ωB97M-V": 6.1, "PBE0-D3(BJ)": 6.6, "r²SCAN-D4": 6.3}, "agreement": "The 3 methods agree in sign, and span 0.5, or 8% of ωB97M-V's value. They share the structures and the model of the water, whose errors aren't in that spread."}, {"model": "with no outer waters", "equation": "[Co(C₂H₃N₃)(H₂O)₅]³⁺ + C₂H₃N₃ ⇌ [Co(C₂H₃N₃)₂(H₂O)₄]³⁺ + H₂O", "known_error": "Against 553 binding constants that were measured, or follow from measured constants, ωB97M-V's values with no outer waters were 9.3 powers of ten off on average (185% of their mean size), with a mean error of +9.3. The other methods' average misses were: PBE0-D3(BJ) 10.0, r²SCAN-D4 10.1, LC-ωPBE-D3(BJ) 10.4, CCSD(T) 9.1 (on 188). Between like-charged cases that differ only in the ion or the ligand, the 2741 changes were off by 121% of their measured mean size, and 93% of the 1754 of a power of ten or more had the right sign. Within one oxidation state, the 2708 changes were off by 120% of their measured mean size, and 93% of the 1736 of a power of ten or more had the right sign. The check of ωB97M-V, whose marks were 2 powers of ten, 50% and 85%, was missed. For the 270 with a ligand that we class, like this one, as binding by one donor, the mean error was +6.9, with a standard deviation of 5.1. For the 2 with this ion, the mean error was +27.5. Too few have this case's charges or this ligand to give an error for those.", "log₁₀ K of binding": {"ωB97M-V": 7.9, "PBE0-D3(BJ)": 8.8, "r²SCAN-D4": 8.5, "LC-ωPBE-D3(BJ)": 10.0}, "agreement": "The 4 methods agree in sign, and span 2.1, or 27% of ωB97M-V's value. They share the structures and the model of the water, whose errors aren't in that spread.", "in_another_continuum": {"ωB97M-V in C-PCM": 12.0}}], "free_energy's_parts_kJ_per_mol": {"ωB97M-V energy in a vacuum": -255.4, "ωB97M-V SMD solvation": 194.4, "B3LYP-D4 nuclear motion, with spin and symmetry": 16.2, "total with no outer waters": -44.8, "ωB97M-V change to the model with outer waters": 10.3, "total with 12 outer waters": -34.6}, "species": [{"species": "[Co(C₂H₃N₃)(H₂O)₅]³⁺", "spin": "singlet", "spins_tried": ["singlet", "quintet"], "coordination_number": 6, "shape": "octahedral", "opposite_each_other": ["H₂O and H₂O", "H₂O and H₂O", "H₂O and ring N (like atom 1) of C₂H₃N₃"], "bonds_to_the_centre": [{"donor": "ring N (like atom 1) of C₂H₃N₃", "B3LYP-D4_lengths_Å": [1.899], "ωB97M-V_bond_orders": [0.47]}, {"donor": "H₂O", "B3LYP-D4_lengths_Å": [1.91, 1.916, 1.92, 1.923, 1.939], "ωB97M-V_bond_orders": [0.38, 0.36, 0.36, 0.34, 0.3]}], "ωB97M-V_charges_e": {"Co": 1.49, "C₂H₃N₃": 0.4, "H₂O, on average": 0.22}, "the_ligands'_movable_protons_are_on": {"ring N (like atom 3)": 1}, "most_positive_proton": {"on": "O", "ωB97M-V_charge_e": 0.458, "B3LYP-D4_bond_length_Å": 0.975}, "ωB97M-V_levels_eV": {"highest filled": -11.183, "lowest empty": -1.415}, "ωB97M-V_dipole_D": 5.0, "ωB97M-V_SMD_solvation_energy_kJ_per_mol": -1816.7, "B3LYP-D4_zero_point_energy_kJ_per_mol": 510.4, "symmetry_number": 4, "searched": {"relaxations by the learned potential": 528, "constitutions ranked by DFT": 39, "forms that DFT began to relax": 25}, "other_forms": [{"form": "[Co(C₂H₄N₃)(OH)(H₂O)₄]³⁺", "spin": "quintet", "shape": "octahedral", "donors": {"ring N (like atom 1) of C₂H₄N₃": 1, "OH": 1, "H₂O": 4}, "the_ligands'_movable_protons_are_on": {"ring N (like atom 3)": 1, "ring N (like atom 1)": 1}, "free_energy_above_it_with_no_outer_waters_kJ_per_mol": {"ωB97M-V": 53.0, "PBE0-D3(BJ)": 16.3, "r²SCAN-D4": 44.6, "LC-ωPBE-D3(BJ)": 46.3}}], "its_clusters_with_outer_waters": [{"hydrogen_bonds_given_to_the_outer_waters": 10, "hydrogen_bonds_taken_from_them": 1, "ωB97M-V_charge_on_them_e": 0.89, "B3LYP-D4_bonds_to_the_centre_Å": {"ring N (like atom 1) of C₂H₃N₃": [1.91], "H₂O": [1.913, 1.916, 1.926, 1.927, 1.939]}, "ωB97M-V_chemical_potential_less_that_with_no_outer_waters_kJ_per_mol": -93.3}]}, {"species": "C₂H₃N₃", "spin": "singlet", "the_ligands'_movable_protons_are_on": {"ring N (like atom 1)": 1}, "most_positive_proton": {"on": "N", "ωB97M-V_charge_e": 0.378, "B3LYP-D4_bond_length_Å": 1.02}, "ωB97M-V_most_negative_donor's_charge_e": -0.51, "ωB97M-V_levels_eV": {"highest filled": -10.079, "lowest empty": 1.347}, "ωB97M-V_dipole_D": 4.02, "ωB97M-V_SMD_solvation_energy_kJ_per_mol": -46.5, "B3LYP-D4_zero_point_energy_kJ_per_mol": 157.5, "symmetry_number": 1, "searched": {"relaxations by the learned potential": 132, "constitutions ranked by DFT": 2, "forms that DFT began to relax": 2}, "its_clusters_with_outer_waters": [{"hydrogen_bonds_given_to_the_outer_waters": 1, "hydrogen_bonds_taken_from_them": 3, "ωB97M-V_charge_on_them_e": -0.1, "ωB97M-V_chemical_potential_less_that_with_no_outer_waters_kJ_per_mol": 20.5}, {"hydrogen_bonds_given_to_the_outer_waters": 1, "hydrogen_bonds_taken_from_them": 3, "ωB97M-V_charge_on_them_e": -0.1, "ωB97M-V_chemical_potential_less_that_with_no_outer_waters_kJ_per_mol": 21.4}, {"hydrogen_bonds_given_to_the_outer_waters": 1, "hydrogen_bonds_taken_from_them": 2, "ωB97M-V_charge_on_them_e": -0.1, "ωB97M-V_chemical_potential_less_that_with_no_outer_waters_kJ_per_mol": 20.8}]}, {"species": "[Co(C₂H₃N₃)₂(H₂O)₄]³⁺", "spin": "singlet", "spins_tried": ["singlet", "quintet"], "coordination_number": 6, "shape": "octahedral", "opposite_each_other": ["H₂O and H₂O", "H₂O and ring N (like atom 1) of C₂H₃N₃", "H₂O and ring N (like atom 1) of C₂H₃N₃"], "bonds_to_the_centre": [{"donor": "ring N (like atom 1) of C₂H₃N₃", "B3LYP-D4_lengths_Å": [1.901, 1.901], "ωB97M-V_bond_orders": [0.47, 0.46]}, {"donor": "H₂O", "B3LYP-D4_lengths_Å": [1.918, 1.919, 1.947, 1.949], "ωB97M-V_bond_orders": [0.36, 0.35, 0.3, 0.3]}], "ωB97M-V_charges_e": {"Co": 1.43, "C₂H₃N₃, on average": 0.39, "H₂O, on average": 0.2}, "the_ligands'_movable_protons_are_on": {"ring N (like atom 3)": 2}, "most_positive_proton": {"on": "O", "ωB97M-V_charge_e": 0.454, "B3LYP-D4_bond_length_Å": 0.975}, "ωB97M-V_levels_eV": {"highest filled": -11.084, "lowest empty": -1.059}, "ωB97M-V_dipole_D": 2.63, "ωB97M-V_SMD_solvation_energy_kJ_per_mol": -1638.0, "B3LYP-D4_zero_point_energy_kJ_per_mol": 606.1, "symmetry_number": 2, "searched": {"relaxations by the learned potential": 792, "constitutions ranked by DFT": 63, "forms that DFT began to relax": 27}, "other_forms": [{"form": "[Co(C₂H₃N₃)₂(H₂O)₄]³⁺", "spin": "singlet", "shape": "octahedral", "donors": {"ring N (like atom 1) of C₂H₃N₃": 2, "H₂O": 4}, "the_ligands'_movable_protons_are_on": {"ring N (like atom 3)": 2}, "free_energy_above_it_with_no_outer_waters_kJ_per_mol": {"ωB97M-V": 1.2, "PBE0-D3(BJ)": 0.8, "r²SCAN-D4": 0.8, "LC-ωPBE-D3(BJ)": 0.9}}, {"form": "[Co(C₂H₃N₃)(C₂H₄N₃)(OH)(H₂O)₃]³⁺", "spin": "quintet", "shape": "octahedral", "donors": {"ring N (like atom 1) of C₂H₃N₃": 1, "ring N (like atom 1) of C₂H₄N₃": 1, "H₂O": 3, "OH": 1}, "the_ligands'_movable_protons_are_on": {"ring N (like atom 3)": 2, "ring N (like atom 1)": 1}, "free_energy_above_it_with_no_outer_waters_kJ_per_mol": {"ωB97M-V": 69.9, "PBE0-D3(BJ)": 32.0, "r²SCAN-D4": 62.9, "LC-ωPBE-D3(BJ)": 67.5}}], "B3LYP-D4_harmonic_wavenumbers_cm⁻¹": "22 46 49 55 100 129 140 156 206 223 233 248 253 262 268 283 325 338 339 365 369 450 458 475 527 627 633 634 653 694 705 706 724 747 780 802 865 890 892 916 919 935 950 985 986 999 1001 1092 1096 1125 1128 1181 1185 1236 1239 1361 1362 1451 1454 1536 1553 1563 1574 1581 1585 1600 1619 3291 3291 3309 3309 3342 3380 3563 3564 3699 3700 3723 3737 3767 3771", "B3LYP-D4_atoms_Å": "Co 0.000 0.000 0.000; C 1.420 2.491 -2.704; N 2.443 2.632 -1.817; C 2.163 1.839 -0.765; N 1.012 1.247 -1.017; N 0.539 1.648 -2.226; H 1.360 3.007 -3.660; H 2.779 1.719 0.123; C -0.945 2.836 2.567; N -1.995 3.040 1.726; C -1.884 2.141 0.730; N -0.803 1.424 0.971; N -0.208 1.851 2.116; H -0.761 3.411 3.472; H -2.564 2.033 -0.111; O 1.388 -0.074 1.322; O -1.382 0.111 -1.327; O 0.835 -1.511 -0.899; O -1.101 -1.292 0.957; H 3.269 3.224 -1.922; H -2.733 3.741 1.827; H 1.147 0.592 2.019; H 1.445 -0.942 1.763; H -1.013 0.616 -2.096; H -1.696 -0.752 -1.654; H 1.810 -1.489 -0.886; H 0.585 -1.614 -1.836; H -0.723 -2.190 0.915; H -1.232 -1.100 1.903", "its_clusters_with_outer_waters": [{"hydrogen_bonds_given_to_the_outer_waters": 8, "hydrogen_bonds_taken_from_them": 1, "ωB97M-V_charge_on_them_e": 0.76, "B3LYP-D4_bonds_to_the_centre_Å": {"ring N (like atom 1) of C₂H₃N₃": [1.913, 1.916], "H₂O": [1.913, 1.925, 1.929, 1.934]}, "ωB97M-V_chemical_potential_less_that_with_no_outer_waters_kJ_per_mol": -71.2}], "the_first_cluster's_B3LYP-D4_atoms_Å": "Co 0.000 0.000 0.000; C 0.924 2.223 -3.145; N 1.822 2.790 -2.297; C 1.671 2.166 -1.114; N 0.722 1.260 -1.250; N 0.245 1.288 -2.522; H 0.798 2.511 -4.186; H 2.236 2.377 -0.211; C -1.280 3.078 2.136; N -2.448 2.858 1.478; C -2.235 1.801 0.671; N -0.987 1.406 0.842; N -0.379 2.201 1.761; H -1.130 3.868 2.869; H -2.963 1.358 -0.001; O 1.458 0.355 1.186; O -1.455 -0.290 -1.227; O 1.033 -1.365 -0.890; O -0.798 -1.250 1.240; H 2.504 3.558 -2.516; H -3.342 3.397 1.581; H 1.164 1.065 1.799; H 1.749 -0.451 1.734; H -1.165 0.081 -2.091; H -1.750 -1.239 -1.375; H 1.981 -1.476 -0.562; H 0.641 -2.278 -0.940; H -0.311 -2.117 1.324; H -0.850 -0.902 2.197; O -2.402 -2.747 -1.484; H -3.030 -2.906 -2.205; H -2.927 -2.734 -0.640; O -3.361 -2.401 1.002; H -2.537 -1.890 1.157; H -4.079 -1.755 1.079; O 0.024 -3.852 -1.067; H -0.908 -3.626 -1.309; H 0.371 -4.416 -1.775; O 2.300 -1.698 2.524; H 1.702 -2.444 2.296; H 2.096 -1.451 3.455; O 0.473 -3.582 1.584; H -0.015 -4.201 2.149; H 0.374 -3.911 0.659; O -0.992 -0.602 3.718; H -0.141 -0.516 4.199; H -1.570 0.140 4.011; O 4.696 0.664 -0.840; H 4.458 1.384 -0.234; H 5.666 0.647 -0.830; O 3.593 4.800 -2.927; H 3.583 5.550 -2.310; H 4.520 4.511 -2.948; O 1.514 -0.667 4.968; H 1.543 -1.184 5.789; H 1.972 0.163 5.176; O -4.757 4.318 1.814; H -5.072 4.760 1.009; H -5.515 3.791 2.116; O -2.778 1.344 4.507; H -3.241 1.053 5.309; H -2.389 2.199 4.750; O 3.509 -1.704 -0.091; H 3.424 -1.710 0.880; H 3.977 -0.862 -0.309"}], "run_times": ["a search by a learned potential (OrbMol-v2, with a cheap continuum), with single points and forces by B3LYP-D4 in C-PCM water in PySCF, 2 runs (24 to 27 atoms): 832 to 3,381 s each on 8 vCPUs (AMD EPYC).", "relaxation of the likeliest forms by B3LYP-D4 in C-PCM water, in PySCF, 2 runs (24 to 27 atoms): 769 to 964 s each on 8 vCPUs (Intel Xeon).", "a search by a learned potential (OrbMol-v2, with a cheap continuum and a closed-shell stand-in for the centre), with single points and forces by B3LYP-D4 in C-PCM water in PySCF (27 atoms): 1,144 s on 8 vCPUs (Intel Xeon).", "relaxation of the likeliest forms by B3LYP-D4 in C-PCM water, in PySCF, 5 runs (24 to 29 atoms): 433 to 3,741 s each on 16 vCPUs (AMD EPYC, Intel Xeon).", "a search by a learned potential (OrbMol-v2, with a cheap continuum), with single points by B3LYP-D4 in C-PCM water in PySCF, 2 runs (3 to 8 atoms): 18 to 58 s each on 8 vCPUs (AMD EPYC).", "relaxation of the likeliest forms by B3LYP-D4 in C-PCM water, in PySCF, 2 runs (3 to 8 atoms): 17 to 44 s each on 4 vCPUs (AMD EPYC).", "vibrations by B3LYP-D4 in C-PCM water, in PySCF, 2 runs (3 to 8 atoms): 5 to 62 s each on 4 vCPUs (AMD EPYC).", "def2-TZVPD single points in PySCF, in four functionals in SMD water, and in ωB97M-V also in C-PCM and a vacuum, 9 runs (3 to 24 atoms): 11 to 1,959 s each on 4 vCPUs (AMD EPYC, Intel Xeon).", "vibrations by B3LYP-D4 in C-PCM water, in PySCF, 5 runs (24 to 29 atoms): 619 to 1,925 s each on 16 vCPUs (AMD EPYC, Intel Xeon).", "a search of outer waters by a learned potential (OrbMol-v2, with a cheap continuum), 6 runs (44 to 65 atoms): 694 to 1,781 s each on 32 vCPUs (AMD EPYC, Intel Xeon).", "relaxation with outer waters by B3LYP-D4 in C-PCM water, in PySCF, 4 runs (44 to 60 atoms): 395 to 1,657 s each on 16 vCPUs (AMD EPYC, Intel Xeon).", "vibrations with outer waters by B3LYP-D4 in C-PCM water, in PySCF, 10 runs (44 to 65 atoms): 1,163 to 4,306 s each on 32 vCPUs (AMD EPYC, Intel Xeon).", "def2-TZVPD single points in PySCF, in three functionals in SMD water, 3 runs (60 to 65 atoms): 1,223 to 1,572 s each on 32 vCPUs (AMD EPYC).", "def2-TZVPD single points in PySCF, in three functionals in SMD water, 3 runs (44 atoms): 509 to 604 s each on 16 vCPUs (AMD EPYC).", "a search by a learned potential (OrbMol-v2, with a cheap continuum), with single points and forces by B3LYP-D4 in C-PCM water in PySCF, 2 runs (29 to 32 atoms): 953 to 3,334 s each on 16 vCPUs (AMD EPYC, Intel Xeon).", "a search by a learned potential (OrbMol-v2, with a cheap continuum and a closed-shell stand-in for the centre), with single points and forces by B3LYP-D4 in C-PCM water in PySCF (29 atoms): 1,499 s on 16 vCPUs (AMD EPYC).", "def2-TZVPD single points in PySCF, in four functionals in SMD water, and in ωB97M-V also in C-PCM and a vacuum, 11 runs (29 atoms): 953 to 1,902 s each on 8 vCPUs (AMD EPYC, Intel Xeon).", "vibrations by B3LYP-D4 in C-PCM water, in PySCF (29 atoms): 1,089 s on 32 vCPUs (Intel Xeon).", "relaxation with outer waters by B3LYP-D4 in C-PCM water, in PySCF, 2 runs (65 atoms): 1,427 to 1,495 s each on 32 vCPUs (AMD EPYC)."]}